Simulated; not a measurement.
{"formula": "TiPd12Al3", "space_group": "P4/mmm", "property": "orbital make-up of the electronic states", "method": {"name": "r²SCAN, with Löwdin's projections of the states", "program": "our DFT code", "known_error": "In our tests on 61 crystals, our DFT code and VASP agreed within 0.05 eV on a centre and 1 point on a share nine times in ten, but another choice of orbitals often changes a share by 10 to 60% of itself, and typically moves a centre by 0.1 eV, or by 0.3 for an early metal's d and 0.7 for a metal's p."}, "notes": ["Our DFT code projects the states on free atoms' orbitals, made orthogonal by Löwdin's method, and our own script averages over energy, so counts and shares are approximate.", "A shell's centre is the mean energy of the middle 80% of its filled states, over all its element's atoms, and its marks are the means around their 10% and 90% points. Its count includes its share of the bonds, so a formally empty shell has one too.", "Energies are from the Fermi level, and states are counted down to −12 eV, or −17 for Ti 3d and Al 3p. A shell may have gaps between its marks, so its centre is a mean and needn't be a level. Weight in a distant band can pull a mark far out, and the centre too.", "Densities of states are of both spins, and are converged to about 5%, except beside narrow peaks and in dips. Those at the Fermi level are averaged over about 0.1 eV, so beside a steep edge they take in its tail.", "The rest of the states lies in shells that aren't named, such as most elements' outer s, or in no orbital, as between the atoms. Most metals' empty p shells aren't projected on, so their neighbours' counts and shares take in part of that weight."], "values": {"filled_shells": {"Ti 3d": {"electrons_per_atom": 2.7, "centre_eV": -2.45, "lower_mark_eV": -4.9, "upper_mark_eV": -0.4}, "Pd 4d": {"electrons_per_atom": 9.3, "centre_eV": -2.9, "lower_mark_eV": -4.9, "upper_mark_eV": -0.9}, "Al 3p": {"electrons_per_atom": 1.9, "centre_eV": -3.89, "lower_mark_eV": -5.9, "upper_mark_eV": -1.2}}, "states_at_the_fermi_level_per_eV_per_atom": 0.64, "mean_states_per_eV_per_atom_in_ranges_from_the_fermi_level": {"−1.5 to 0 eV": 1.07, "−0.3 to 0 eV": 0.91, "0 to 0.3 eV": 0.4, "0 to 1.5 eV": 0.4}, "shares_at_the_fermi_level_percent": {"Pd 4d": 74, "Ti 3d": 6, "Al 3p": 4, "the rest": 16}, "states_at_the_fermi_level_per_eV_per_atom_of_its_element": {"Ti 3d": 0.66, "Pd 4d": 0.63, "Al 3p": 0.12}}, "structure": {"cell": {"a": 3.883, "c": 15.467}, "sites": [["Ti", "1a", 0, 0, 0], ["Pd", "1c", 0.5, 0.5, 0], ["Pd", "1d", 0.5, 0.5, 0.5], ["Pd", "2h", 0.5, 0.5, 0.2495], ["Pd", "4i", 0, 0.5, 0.1247], ["Pd", "4i", 0, 0.5, 0.3749], ["Al", "1b", 0, 0, 0.5], ["Al", "2g", 0, 0, 0.2536]], "relaxed_in": "r²SCAN", "starting_structure": "a calculated one from the Alexandria database"}, "ground_state": {"method": "r²SCAN", "program": "our DFT code", "energy_above_hull_meV_per_atom": 29, "magnetic_order": "none"}, "notes_on_the_results": {"notes": ["Within 1.5 eV of the Fermi level the density of states, per eV and atom and averaged over about 0.1 eV, is highest (1.61) at the lower end of that range. Within 1.5 eV of the Fermi level it is lowest (0.15) at +0.75 eV."]}, "run_times": {"this_property": ["Our DFT code, r²SCAN single point with density of states (16 atoms, 243 k-points, 1,445-point k-mesh for the density of states): 31 s on 16 vCPUs (Intel Xeon)."]}}